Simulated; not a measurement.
{"formula": "TmAgP2Se6", "space_group": "P-31c", "property": "effective masses", "method": {"name": "r²SCAN+rVV10 without spin–orbit coupling or phonons, as the bare bands' conductivity masses, averaged over each edge's carriers at 300 K", "program": "Our DFT code and BoltzTraP2 26.3.1", "known_error": "We have no test with 4f electrons in the core, and in our tests against HSE06 with spin–orbit coupling, r²SCAN's mean masses were 8% off for the electrons of 12 semiconductors and 13% off for the holes of nine, which were mostly too light."}, "notes": ["A carrier's mass is the harmonic mean over directions.", "The distance to the next band is the least at one k-point, among the states within 0.1 eV of the edge.", "Real 4f levels, which are left out, can lie within the gap, and then take the place of a band edge.", "Coordinates of k are in the reciprocal axes of the conventional cell.", "The remaining notes are on the crystal's structure and ground state.", "Tm is calculated as trivalent, with its 4f electrons held in the core, so their moment and levels are left out. Its PAW file is pslibrary's, regenerated with an added f projector that was set by agreement with VASP.", "Tm's empty 4f level may really lie below the conduction band, and narrow the gap.", "r²SCAN+rVV10 puts Cu's and Ag's filled d levels too high, so such a compound's gap is typically 0.6 to 1.1 eV too narrow, and can close."], "values": {"electron_mass_mₑ": 1.4, "electron_masses_by_direction_mₑ": {"in the ab plane": 1.1, "along c": 4.9}, "electron_density_of_states_mass_mₑ": 4.0, "effective_density_of_conduction_states_at_300_K_per_cm3": 2e+20, "conduction_bottom_at": "near k = (0.62, −0.29, 0.11)", "distance_to_the_next_conduction_band_eV": 0.0, "hole_mass_mₑ": 1.7, "hole_masses_by_direction_mₑ": {"in the ab plane": 1.8, "along c": 1.5}, "hole_density_of_states_mass_mₑ": 5.0, "effective_density_of_valence_states_at_300_K_per_cm3": 2.8e+20, "valence_top_at": "near k = (0.21, 0.17, 0.12)", "distance_to_the_next_valence_band_eV": 0.0}, "structure": {"cell": {"a": 6.555, "c": 13.473}, "sites": [["Ag", "2c", "1/3", "2/3", 0.25], ["Tm", "2a", 0, 0, 0.25], ["P", "4f", "1/3", "2/3", 0.6663], ["Se", "12i", 0.02, 0.3423, 0.6177]], "relaxed_in": "r²SCAN+rVV10", "starting_structure": "a calculated one from the Materials Project"}, "ground_state": {"method": "r²SCAN+rVV10", "program": "our DFT code", "energy_above_hull_meV_per_atom": 0, "magnetic_order_without_4f_moments": "none"}, "run_times": {"this_property": ["Our DFT code, r²SCAN+rVV10 single point with band energies, 5 runs (20 atoms, 32 k-points): from 13 s (bands at 20 k-points) to 84 s (bands at 320 k-points) on 16 vCPUs (AMD EPYC), summing to 4.1 min.", "Our DFT code, r²SCAN+rVV10 single point with band energies (20 atoms, 32 k-points, bands at 2 k-points): 19 s on 4 vCPUs (AMD EPYC).", "BoltzTraP2, band interpolation and Boltzmann transport (20 atoms, 8 bands, 381 irreducible k-points): 6 s on 4 vCPUs (Intel Xeon).", "Together these used 67 vCPU-minutes."]}}